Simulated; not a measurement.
{"formula": "Cs3SnPSe7", "space_group": "P-1", "property": "Mössbauer parameters", "of": {"nucleus": "119Sn"}, "method": {"name": "r²SCAN+rVV10", "program": "dft", "known_error": "In our tests its isomer shifts missed 27 measured ones by 0.12 mm/s on average, and its splittings were typically a quarter off, and too large for tin(II)."}, "notes": ["The parameters are for atoms at rest. Velocities are for the γ ray of 23.87 keV. The splitting has the sign of eQVzz, for the excited level's tabulated quadrupole moment Q of −132 mb (Stone, IAEA, INDC(NDS)-0833, 2021).", "The isomer shift is against CaSnO₃ or SnO₂, from the density at the nucleus by a straight line that is fitted to the measured shifts of 27 sites. How well it ranks similar crystals hasn't been tested.", "Spin–orbit coupling is left out, which can move the gradients at and beside Sn. In our tests it moved some heavy elements' by next to nothing, and Bi's in Bi₂Se₃ by over half.", "Where the asymmetry is near 1, the signs and Vzz's axis say little.", "The remaining notes are on the crystal's structure and ground state.", "The gap in r²SCAN+rVV10 is typically 20 to 30% too narrow, by our tests."], "structure": {"cell": {"a": 7.445, "b": 9.86, "c": 12.356, "alpha": 80.39, "beta": 88.39, "gamma": 69.61}, "sites": [["Cs", "2i", 0.0616, 0.466, 0.303], ["Cs", "2i", 0.3294, 0.8787, 0.0971], ["Cs", "2i", 0.374, 0.8133, 0.4786], ["Sn", "2i", 0.4042, 0.5761, 0.8646], ["P", "2i", 0.2214, 0.0631, 0.7214], ["Se", "2i", 0.0272, 0.9299, 0.703], ["Se", "2i", 0.0682, 0.7737, 0.8727], ["Se", "2i", 0.1308, 0.1982, 0.5589], ["Se", "2i", 0.1439, 0.1762, 0.8601], ["Se", "2i", 0.316, 0.4064, 0.029], ["Se", "2i", 0.4685, 0.4791, 0.692], ["Se", "2i", 0.4868, 0.0933, 0.2636]], "relaxed_in": "r²SCAN+rVV10", "starting_structure": "a calculated one from the Materials Project"}, "values": {"sites": {"Sn": {"isomer_shift_mm_per_s": 1.61, "quadrupole_splitting_mm_per_s": 1.14, "Vzz_1e21_V_per_m2": 11.9, "asymmetry": 1.0}}}, "ground_state": {"method": "r²SCAN+rVV10", "program": "dft", "energy_above_hull_meV_per_atom": 0, "magnetic_order": "none"}, "notes_on_the_results": {"notes": ["At Sn the asymmetry is so near 1 that the quadrupole splitting and Vzz have no sign.", "By Löwdin's projections, Sn's valence shell holds 1.25 s and 2.06 p electrons, of which the p orbital along the axis of Vzz holds 0.66 electrons, and the two across it 0.70 each on average. These counts move charge from anions to cations, so they compare only between sites with like neighbours, and to about 0.03 electron. In our tests an imbalance of under 0.2 electron followed the gradient poorly. In a few test crystals an s electron was worth about +3.6 mm/s of shift, and a p electron −0.4."]}, "run_times": {"this_property": ["r²SCAN+rVV10 single point with electric field gradients (24 atoms, 60 k-points): 33 s on 16 vCPUs (AMD EPYC).", "r²SCAN+rVV10 single point (24 atoms, 60 k-points): 58 s on 16 vCPUs (AMD EPYC).", "Together these used 24 vCPU-minutes."]}}